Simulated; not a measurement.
{"formula": "TbRe2SiC", "space_group": "Cmcm", "property": "optical response and colour of a metal", "method": {"name": "r²SCAN", "program": "our DFT code", "known_error": "In our tests on 21 metals, its reflectance near 633 nm missed the measured one by 4 percentage points in the median, but by 19 to 28 in copper, TiN and AuAl₂, and in an earlier test by 38 in VN."}, "notes": ["The spectrum is that of independent particles, without local fields or spin–orbit coupling. The free electrons' damping isn't calculated, but taken as 0.1 eV. The transitions between bands are smeared by 0.1 eV, and their lifetimes, which would smooth peaks and dips, are left out.", "A reflectance is a flat surface's at normal incidence, and the colour is that of its mirror reflection in daylight. They and ε are means over polarisations. The film is free-standing and has that mean ε, and the sunlight is AM1.5G. The sphere is far smaller than the wavelength, and a value for a range is a mean over photon energy. The dip is the lowest clear local minimum from 390 to 750 nm, and its place is only rough.", "The 4f electrons of Tb are held in the core, so every transition from or to them is missing.", "The lowest plasmon is taken as the first energy at which ε₁ rises through zero with an ε₂ under 2, or under 5 if that zero is sharp. The strongest peak of energy loss can lie far higher. Over 8 eV ε₁ often grazes zero, so the plasmon can be many eV wide, and another zero could have counted. Its energy hasn't been tested against measurement.", "The remaining notes are on the crystal's structure and ground state.", "Tb is calculated as trivalent, with its 4f electrons held in the core, so their moment and levels are left out. Its PAW file is pslibrary's, regenerated with an added f projector that was set by agreement with VASP.", "The ground state's values with spin–orbit coupling are our DFT code's without it, plus the changes that VASP finds in r²SCAN, since our DFT code can't add it with our PAW files that hold 4f electrons in the core."], "structure": {"cell": {"a": 3.945, "b": 10.841, "c": 7.258}, "sites": [["Tb", "4c", 0, 0.4575, 0.25], ["Re", "8f", 0, 0.174, 0.0613], ["Si", "4c", 0, 0.7349, 0.25], ["C", "4a", 0, 0, 0]], "relaxed_in": "r²SCAN", "starting_structure": "a calculated one from the Materials Project"}, "values": {"unscreened_plasma_energy_of_free_electrons_eV": 3.32, "least_unscreened_plasma_energy_over_polarisations_eV": 2.4, "polarisation_of_plasmon_and_onset": "along a", "lowest_plasmon_eV": 19.38, "interband_onset_eV": null, "reflectance_percent": {"450 nm": 43, "550 nm": 55, "633 nm": 56, "650 nm": 56}, "permittivity_at_633_nm": {"ε1": -0.73, "ε2": 23}, "dip_in_reflectance": {"wavelength_nm": 420, "reflectance_percent": 41}, "interband_ε2": {"0.5 eV": 58, "0.75 eV": 48, "1 eV": 41, "1.25 eV": 33, "1.5 eV": 28, "2 eV": 22, "3 eV": 13, "5 eV": 8.3}, "plasmonic_quality_−ε1/ε2_at_633_nm": 0.03, "colour_CIELAB": {"L*": 78, "a*": -3, "b*": 10, "C*": 10}, "sunlight_absorbed_by_an_opaque_piece_percent": 43, "daylight_through_a_10_nm_film_percent": 23, "width_of_hyperbolic_range_eV": 0.0, "absorption_of_a_small_sphere_in_water_um2_per_um3": {"400 to 700 nm": 16, "700 to 1350 nm": 4.9}, "mean_interband_ε2_from_800_to_2500_nm": 41}, "ground_state": {"method": "r²SCAN", "program": "our DFT code", "energy_above_hull_meV_per_atom": 0, "magnetic_order_without_4f_moments": "none"}, "notes_on_the_results": {"notes": ["The free electrons' plasma energy is 3.32 eV (4.5 along a, 2.4 along b and 2.6 along c). The plasmon is given for light polarised along a, where the crystal conducts best. That polarisation's ε₁ first rises through zero at 1.44 eV, but with an ε₂ of 17 that is too damped to count as a plasmon. The lowest zero that is sharp, or has little loss, is the plasmon at 19.38 eV.", "Up to 8 eV, the mean ε₂ of the transitions between bands has local peaks of 59 at 0.5 eV and 15 at 3.2 eV. For light polarised along a, the ε₂ of the transitions between bands is already over 1 at 0.3 eV, the lowest energy that is looked at, so no onset is given. A clear window, in which it stays under 1 just above the plasmon, is looked for only where the plasmon lies under 5 eV.", "At 633 nm, by axis, ε is 0.56 + 16i along a, −0.83 + 30i along b and −1.9 + 22i along c. Depending on the polarisation, it reflects 50% along a, 60% along b and 57% along c, a contrast of 11 points by the unrounded values.", "The absorption of a small sphere of it in water has no strong, clear peak between 0.5 and 5 eV, but rises to 44 μm² per μm³ by 5 eV. The sphere's plasmon needs ε₁ near −3.5 and a small ε₂.", "From 0.3 eV, the lowest energy that is looked at, to 2.70 eV, ε₁ is negative for one polarisation and positive for another, and that is the widest of several such stretches. But to count as hyperbolic it has to be larger in size than ε₂ in both, and no such range is 0.05 eV wide. Within that stretch it comes nearest at 0.44 eV, where ε is −67 + 60i along a, 44 + 50i along b and 24 + 105i along c."]}, "run_times": {"this_property": ["Our DFT code, r²SCAN single point with independent-particle optics (10 atoms, 400 k-points, 78 empty bands): 15 min on 4 vCPUs (AMD EPYC)."]}}